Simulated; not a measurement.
{"material": "amorphous Sn₅₄Ga₃₀In₁₆ oxide", "family": "amorphous oxide semiconductors", "design": {"base": "Sn", "second": "Ga", "second_percent": 30, "third": "In", "third_percent": 16, "fourth": null, "fourth_percent": 0}, "nominal_atomic_percent": {"Ga": 10.83, "In": 5.78, "O": 63.9, "Sn": 19.49}, "method": "One cell of this glass, which learned potentials quenched from the melt and DFT then relaxed. One cell's values scatter about the glass's. Springs kept the hot anions from pairing. So fast a quench leaves more disorder than a real glass has, and the composition may really crystallise or unmix. VASP then calculated the cells in r²SCAN+rVV10 at one k-point, without spin. A cell counts as relaxed if no force is over 0.15 eV/Å. A learned potential proposes how the ions follow a strain or a field, and directions in which it slides are pinned. That can leave one cell's modulus a fifth too high. The moduli are Voigt's averages, an upper bound. Neighbours are counted within 1.32 times the cation's usual distance to its three nearest anions, and their means are over the cations. The mean bond length averages each kind of bond's median. The formation energy is from the elements' crystals and molecules, whose runs had their own cutoff and k-meshes, with no correction. The electrons' responses are plain r²SCAN's. The spectrum is of independent electrons on a finer mesh, with the empty bands raised by HSE06's shift. Tauc's line is fitted where α is 30,000 to 200,000 per cm, and no gap is given where it ends well below the cells' lowest transitions. The index is at 633 nm, from ε∞ in a finite field, with that spectrum's dispersion.", "check_against_measurements": {"summary": "Against measurements on dense films and bulk glasses of oxides and oxynitrides, this method's mean error, and its root-mean-square error in a change, were: density 1% low and 5% (45 cases); Young's modulus 18% low and 21% (29 cases); index 1% high and 3% (34 cases); dielectric constant κ 3% low and 37% (76 cases); Tauc gap 13% low and 23% (31 cases, and 1 with no value). Over amorphous materials of all sorts, they were 1% high and 2% for 50 bond lengths, and 1% high and 13% for 53 coordination numbers. No formation energy or thermal conductivity was compared.", "properties": {"density": {"bar": "met", "least_change_taken_as_resolved": "12%"}, "Young's modulus": {"bar": "missed, with an error in a change of 21% (23% among films), against a bar of 11% and 64% for predicting no change", "least_change_taken_as_resolved": "26%"}, "refractive index": {"bar": "missed, with an error in a change of 4.1% among films, against a bar of 3.5% and 19% for predicting no change", "least_change_taken_as_resolved": "7%"}, "dielectric constant κ": {"bar": "missed, with an error in a change of 37% (45% among films), against a bar of 15% and 90% for predicting no change", "least_change_taken_as_resolved": "57%"}, "mean bond length": {"bar": "missed, with an error in a change of 2.7% among films, against a bar of 2% and 22% for predicting no change", "least_change_taken_as_resolved": "4%"}, "mean coordination number": {"bar": "missed, with an error in a change of 13% (15% among films), against a bar of 10% and 69% for predicting no change", "least_change_taken_as_resolved": "17%"}}}, "atoms_in_the_cell": {"Ga": 12, "In": 6, "O": 65, "Sn": 19}, "density_g_per_cm3": 6.382, "youngs_modulus_gpa": 126.761, "mean_coordination": 5.541, "mean_bond_length_angstrom": 2.037, "formation_energy_ev_per_atom": -1.827, "bulk_modulus_gpa": 119.182, "shear_modulus_gpa": 47.916, "failures": [], "structure_from_the_learned_potential": {"cubic_cell_side_angstrom": 10.808, "positions_angstrom": {"Ga": [[9.836, 7.205, 2.539], [1.313, 3.387, 1.769], [1.63, 8.393, 6.508], [6.636, 7.096, 3.856], [6.636, 3.1, 9.359], [2.099, 6.018, 0.381], [6.611, 8.691, 6.588], [9.525, 7.0, 5.46], [6.321, 0.301, 9.935], [0.684, 8.606, 9.728], [0.597, 2.616, 9.297], [7.822, 9.98, 2.47]], "In": [[4.33, 9.664, 4.393], [4.066, 5.226, 2.648], [10.752, 9.935, 4.199], [7.374, 5.94, 8.327], [9.15, 9.797, 7.751], [2.084, 7.995, 2.951]], "O": [[6.303, 1.399, 8.375], [0.766, 6.849, 10.043], [6.582, 10.462, 6.034], [7.391, 9.764, 9.027], [8.713, 5.606, 6.599], [4.743, 1.668, 1.769], [0.854, 6.786, 1.881], [8.65, 9.92, 4.198], [8.596, 3.099, 4.674], [3.098, 4.077, 1.273], [10.273, 1.207, 4.563], [6.325, 8.728, 2.899], [3.521, 6.885, 1.338], [0.284, 7.062, 6.771], [5.465, 7.969, 5.248], [4.481, 3.588, 3.993], [2.369, 2.955, 9.53], [10.659, 5.223, 4.884], [10.291, 3.113, 2.281], [4.79, 3.191, 9.646], [6.124, 7.625, 8.036], [10.357, 1.779, 10.54], [3.345, 7.513, 6.996], [8.407, 8.263, 6.552], [0.852, 4.547, 0.383], [10.682, 7.849, 4.116], [3.739, 9.286, 2.434], [6.002, 5.933, 2.486], [9.246, 0.49, 1.629], [7.21, 1.827, 10.629], [6.13, 5.529, 5.165], [10.764, 4.327, 8.655], [6.52, 7.336, 0.278], [4.127, 8.718, 10.014], [1.602, 10.004, 10.592], [4.925, 5.415, 7.63], [7.28, 3.89, 7.812], [0.152, 9.789, 6.366], [6.442, 4.973, 10.029], [7.198, 0.883, 3.245], [6.591, 9.966, 0.672], [1.112, 1.003, 8.377], [1.866, 1.703, 1.169], [8.937, 8.655, 1.573], [0.396, 3.055, 6.271], [8.703, 4.005, 10.628], [9.127, 0.906, 6.92], [9.087, 5.98, 1.335], [4.052, 10.423, 7.357], [1.702, 3.339, 3.671], [4.276, 0.565, 10.16], [3.272, 6.352, 4.153], [4.551, 0.94, 4.619], [7.215, 3.466, 2.072], [2.5, 4.859, 6.725], [8.803, 6.844, 9.535], [1.786, 8.957, 8.296], [0.895, 9.885, 2.413], [8.418, 6.754, 3.919], [9.852, 9.387, 9.695], [3.92, 2.64, 6.776], [6.513, 2.297, 5.498], [2.356, 8.943, 4.859], [3.2, 5.735, 9.594], [1.996, 0.873, 5.367]], "Sn": [[5.274, 1.086, 6.734], [7.216, 5.306, 1.002], [0.469, 5.047, 6.805], [4.277, 7.187, 8.756], [5.842, 2.289, 3.222], [10.083, 5.46, 10.367], [8.176, 0.913, 5.065], [8.753, 2.378, 1.032], [3.671, 2.305, 0.276], [0.395, 1.038, 6.515], [0.389, 0.307, 0.954], [5.063, 8.496, 1.154], [10.536, 3.303, 4.283], [2.949, 10.422, 9.028], [3.055, 2.429, 4.897], [3.547, 4.055, 8.321], [8.074, 8.562, 10.54], [7.44, 4.165, 5.861], [4.244, 6.14, 5.838]]}}, "structure_relaxed_by_dft": {"cubic_cell_side_angstrom": 10.785, "positions_angstrom": {"Ga": [[9.821, 7.177, 2.541], [1.301, 3.368, 1.757], [1.638, 8.376, 6.486], [6.62, 7.087, 3.861], [6.639, 3.101, 9.349], [2.085, 5.982, 0.386], [6.593, 8.686, 6.59], [9.508, 7.004, 5.455], [6.296, 0.298, 9.903], [0.683, 8.581, 9.7], [0.582, 2.625, 9.287], [7.805, 9.959, 2.466]], "In": [[4.332, 9.648, 4.374], [4.055, 5.214, 2.635], [10.743, 9.923, 4.186], [7.356, 5.937, 8.3], [9.138, 9.781, 7.741], [2.084, 7.976, 2.936]], "O": [[6.3, 1.4, 8.348], [0.753, 6.826, 10.028], [6.569, 10.449, 6.005], [7.366, 9.734, 8.987], [8.717, 5.593, 6.585], [4.742, 1.684, 1.779], [0.861, 6.719, 1.894], [8.639, 9.887, 4.199], [8.579, 3.104, 4.658], [3.082, 4.072, 1.261], [10.253, 1.211, 4.546], [6.3, 8.723, 2.904], [3.518, 6.876, 1.326], [0.29, 7.052, 6.766], [5.447, 7.953, 5.247], [4.457, 3.599, 4.0], [2.366, 2.93, 9.503], [10.658, 5.219, 4.856], [10.251, 3.1, 2.272], [4.786, 3.186, 9.643], [6.1, 7.611, 8.027], [10.319, 1.765, 10.515], [3.34, 7.484, 6.983], [8.391, 8.241, 6.546], [0.83, 4.501, 0.352], [10.674, 7.836, 4.114], [3.722, 9.296, 2.415], [5.984, 5.928, 2.487], [9.219, 0.475, 1.631], [7.187, 1.811, 10.619], [6.122, 5.515, 5.155], [10.723, 4.32, 8.622], [6.503, 7.324, 0.285], [4.122, 8.711, 9.989], [1.609, 9.974, 10.567], [4.928, 5.387, 7.612], [7.295, 3.875, 7.798], [0.147, 9.766, 6.362], [6.418, 4.982, 10.006], [7.188, 0.891, 3.233], [6.58, 9.948, 0.67], [1.122, 0.994, 8.364], [1.858, 1.679, 1.163], [8.915, 8.621, 1.571], [0.401, 3.049, 6.258], [8.669, 3.98, 10.587], [9.102, 0.916, 6.909], [9.07, 5.952, 1.327], [4.05, 10.399, 7.34], [1.696, 3.317, 3.656], [4.272, 0.557, 10.144], [3.266, 6.348, 4.136], [4.533, 0.948, 4.602], [7.189, 3.47, 2.078], [2.504, 4.833, 6.69], [8.785, 6.841, 9.507], [1.795, 8.931, 8.275], [0.884, 9.836, 2.388], [8.404, 6.736, 3.909], [9.833, 9.392, 9.698], [3.906, 2.627, 6.774], [6.5, 2.304, 5.483], [2.362, 8.934, 4.842], [3.172, 5.715, 9.563], [1.989, 0.862, 5.356]], "Sn": [[5.266, 1.087, 6.716], [7.193, 5.306, 1.003], [0.474, 5.042, 6.782], [4.262, 7.169, 8.748], [5.832, 2.302, 3.241], [10.047, 5.44, 10.332], [8.162, 0.907, 5.051], [8.718, 2.364, 1.041], [3.663, 2.291, 0.283], [0.391, 1.038, 6.507], [0.376, 0.286, 0.934], [5.043, 8.49, 1.146], [10.513, 3.304, 4.268], [2.931, 10.42, 8.997], [3.041, 2.429, 4.902], [3.546, 4.041, 8.311], [8.053, 8.545, 10.514], [7.434, 4.161, 5.853], [4.234, 6.118, 5.823]]}}, "run_times": ["melt and quench on the learned potential PET-MAD-S 1.6 (with VASP's single points, to correct its pressure), 6 runs (97 to 102 atoms): 2,648 to 5,238 s each on 16 vCPUs (AMD EPYC, Intel Xeon).", "r²SCAN+rVV10 relaxation in VASP, 6 runs (97 to 102 atoms): 735 to 2,437 s each on 16 vCPUs (AMD EPYC).", "r²SCAN response to a field in VASP, 4 runs (97 atoms): 2,318 to 3,904 s each on 16 vCPUs (AMD EPYC, Intel Xeon).", "r²SCAN+rVV10 force constants in VASP, 4 runs (97 atoms): 1,205 to 1,591 s each on 16 vCPUs (AMD EPYC, Intel Xeon).", "r²SCAN+rVV10 elastic constants in VASP, 6 runs (97 to 102 atoms): 2,252 to 3,176 s each on 16 vCPUs (AMD EPYC, Intel Xeon).", "HSE06 levels in VASP, 4 runs (97 atoms): 334 to 446 s each on 16 vCPUs (AMD EPYC).", "r²SCAN optical spectrum in VASP, 4 runs (97 atoms): 1,865 to 1,995 s each on 16 vCPUs (AMD EPYC, Intel Xeon)."]}